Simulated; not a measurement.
{"formula": "CsTiI2Cl", "space_group": "Cmcm", "property": "band gap", "method": {"name": "HSE06, without phonons or spin–orbit coupling, but for the values that name the coupling", "program": "dft", "known_error": "In our tests on 44 magnetic insulators of 3d metals, HSE06 missed the measured gap, mostly an edge of absorption, by 0.7 eV on average, and was usually too wide."}, "notes": ["Whether the gap is direct is judged in the zone of the magnetic cell, which is twice as large as the crystal's primitive cell and folds its bands.", "Excitations within a partly filled d shell can absorb light far below this gap.", "That is with the moments along c, and is only an estimate, since a magnet's band edges may be other states in the two methods.", "The remaining notes are on the crystal's structure and ground state.", "r²SCAN+U+rVV10 can choose the wrong magnetic order, or give one to a crystal that really has none."], "values": {"band_gap_eV": 2.66, "gap_type": "indirect", "least_direct_gap_eV": 2.73, "band_gap_with_spin_orbit_eV": 2.65, "sizes_of_the_largest_moments_within_atomic_spheres_μB": {"Ti": 1.48}}, "structure": {"cell": {"a": 8.216, "b": 13.357, "c": 6.596}, "sites": [["Cs", "4c", 0, 0.3442, 0.25], ["Ti", "4a", 0, 0, 0], ["I", "8g", 0.2485, 0.1, 0.25], ["Cl", "4c", 0, 0.8576, 0.25]], "relaxed_in": "r²SCAN+U+rVV10 (U = 1.4 eV on Ti)", "starting_structure": "a calculated one from the Open Quantum Materials Database"}, "ground_state": {"method": "r²SCAN+U+rVV10", "program": "dft", "energy_above_hull_meV_per_atom": 0, "band_gap_eV": 2.13, "band_gap_with_spin_orbit_eV": 2.12, "magnetic_order": "antiferromagnetic"}, "notes_on_the_results": {"notes": ["The gap with spin–orbit coupling is HSE06's, less the 0.01 eV that the coupling takes from the gap in r²SCAN+U+rVV10 on this structure."]}, "run_times": {"this_property": ["HSE06 single point with band energies (20 atoms, 12 k-points, bands at 7 k-points, spin-polarised): 75 s on 32 vCPUs (Intel Xeon)."]}}